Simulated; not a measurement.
{"formula": "Y2Pt4ZnSi3", "space_group": "P-4m2", "property": "optical response and colour of a metal", "method": {"name": "r²SCAN", "program": "dft", "known_error": "In our tests on 21 metals, its reflectance near 633 nm missed the measured one by 4 percentage points in the median, but by 19 to 28 in copper, TiN and AuAl₂, and in an earlier test by 38 in VN."}, "notes": ["The spectrum is that of independent particles, without local fields or spin–orbit coupling. The free electrons' damping isn't calculated, but taken as 0.1 eV. The transitions between bands are smeared by 0.1 eV, and their lifetimes, which would smooth peaks and dips, are left out.", "A reflectance is a flat surface's at normal incidence, and the colour is that of its mirror reflection in daylight. They and ε are means over polarisations. The film is free-standing and has that mean ε, and the sunlight is AM1.5G. The sphere is far smaller than the wavelength, and a value for a range is a mean over photon energy.", "The lowest plasmon is taken as the first energy at which ε₁ rises through zero with an ε₂ under 2, or under 5 if that zero is sharp. The strongest peak of energy loss can lie far higher. Over 8 eV ε₁ often grazes zero, so the plasmon can be many eV wide, and another zero could have counted. Its energy hasn't been tested against measurement."], "structure": {"cell": {"a": 4.162, "c": 10.019}, "sites": [["Y", "2g", 0, 0.5, 0.2534], ["Pt", "1a", 0, 0, 0], ["Pt", "1b", 0.5, 0.5, 0], ["Pt", "2g", 0, 0.5, 0.6363], ["Zn", "1c", 0.5, 0.5, 0.5], ["Si", "1d", 0, 0, 0.5], ["Si", "2g", 0, 0.5, 0.8688]], "relaxed_in": "r²SCAN", "starting_structure": "a calculated one from the Alexandria database"}, "values": {"unscreened_plasma_energy_of_free_electrons_eV": 4.65, "least_unscreened_plasma_energy_over_polarisations_eV": 3.36, "polarisation_of_plasmon_and_onset": "across c", "lowest_plasmon_eV": 17.92, "interband_onset_eV": null, "reflectance_percent": {"450 nm": 38, "550 nm": 45, "633 nm": 54, "650 nm": 56}, "permittivity_at_633_nm": {"ε1": -5.0, "ε2": 12}, "interband_ε2": {"0.5 eV": 66, "0.75 eV": 40, "1 eV": 26, "1.25 eV": 18, "1.5 eV": 15, "2 eV": 11, "3 eV": 8.8, "5 eV": 8.1}, "plasmonic_quality_−ε1/ε2_at_633_nm": 0.43, "colour_CIELAB": {"L*": 73, "a*": 5, "b*": 9, "C*": 10}, "sunlight_absorbed_by_an_opaque_piece_percent": 41, "daylight_through_a_10_nm_film_percent": 41, "width_of_hyperbolic_range_eV": 0.0, "absorption_of_a_small_sphere_in_water_um2_per_um3": {"400 to 700 nm": 23, "700 to 1350 nm": 7.0}, "mean_interband_ε2_from_800_to_2500_nm": 30}, "ground_state": {"method": "r²SCAN", "program": "dft", "energy_above_hull_meV_per_atom": 0, "magnetic_order": "none"}, "notes_on_the_results": {"notes": ["The free electrons' plasma energy is 4.65 eV (5.2 across c and 3.4 along c). The plasmon is given for light polarised across c, where the crystal conducts best. That polarisation's ε₁ first rises through zero at 2.20 eV, but with an ε₂ of 8.7 that is too damped to count as a plasmon. The lowest zero that is sharp, or has little loss, is the plasmon at 17.92 eV.", "Up to 8 eV, the mean ε₂ of the transitions between bands has a local peak of 11 at 3.9 eV. For light polarised across c, the ε₂ of the transitions between bands is already over 1 at 0.3 eV, the lowest energy that is looked at, so no onset is given. A clear window, in which it stays under 1 just above the plasmon, is looked for only where the plasmon lies under 5 eV.", "At 633 nm, by axis, ε is −3.0 + 9.7i across c and −8.9 + 16i along c. Depending on the polarisation, it reflects 49% across c and 63% along c, a contrast of 14 points.", "The absorption of a small sphere of it in water has no strong, clear peak between 0.5 and 5 eV, but rises to 51 μm² per μm³ by 5 eV. The sphere's plasmon needs ε₁ near −3.5 and a small ε₂.", "From 5.19 eV to 7.70 eV, ε₁ is negative for one polarisation and positive for another, and that is the widest of several such stretches. But to count as hyperbolic it has to be larger in size than ε₂ in both, and no such range is 0.05 eV wide. Within that stretch it comes nearest at 5.84 eV, where ε is 1.1 + 6.8i across c and −1.2 + 6.8i along c."]}, "run_times": {"this_property": ["r²SCAN single point with independent-particle optics (10 atoms, 384 k-points, 192-point k-mesh for the optics, 145 bands, k·p interpolation between the k-points): 89 s on 4 vCPUs (AMD EPYC)."]}}